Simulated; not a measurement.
{"material": "amorphous Zr₂Al₂O₇", "defect": "Si in place of O", "method": "These results are calculated by density functional theory, in the hybrid HSE06 unless a key names another functional. The film is modelled by 6 periodic cells, with no surface, which were chosen from 8 for a low energy and a wide gap. First the learned potential PET-MAD-S 1.6 quenched them from the melt at about 60 K/ps, with springs to keep hot anions from pairing. r²SCAN then aged each by keeping whichever of over 100 local disturbances lowered it, and r²SCAN+rVV10 relaxed it to zero stress. Plain r²SCAN then relaxed its atoms once more. Each site is a random O atom of a cell. The film only relaxes about the defect, and isn't melted or annealed with it, so an impurity that was there during growth may be bonded otherwise. Our plane-wave PAW DFT code relaxed each charge at fixed volume and spin, first in r²SCAN (500 eV) from distorted starts and from the neighbouring charges' structures, and then in HSE06 (450 eV) from the best of those, at Γ. Spin–orbit coupling and zero-point motion are left out. Charged cells have Kumagai and Oba's correction, and vertical levels that of Gake et al., both in our own code, with the film's dielectric constants from perturbation theory in r²SCAN, at Γ in one to three of its cells.", "known_error": "In our tests, mostly on vacancies, H and main-group guests in oxides and nitrides, a site's thermodynamic level in HSE06 moved by 0.05 eV in VASP at the same structures (root mean square), by 0.2 in a cell four times as large, and by 0.2 with 60% more starts, which moved a mean of six sites by 0.1. Most hardly moved, and a few by 1 eV or more. Those starts moved HSE06's vertical levels by 0.4 eV, and formation energies in both HSE06 and r²SCAN by 0.2, apart from two sites in Si₃N₄. Where we compared them, HSE06's gaps of such cells lay from about 1.5 eV under measured ones (SiO₂ and AlN) to about 1 over (Nb₂O₅), so whether a level near an edge is in a real film's gap isn't settled.", "check_against_measurements": "In HSE06, eleven vertical levels in amorphous oxides were 0.9 eV from measured absorption, photoemission and detrapping energies (root mean square), which misses our bar of 0.6, though an absorption also has the attraction that these leave out. The error in a change was 1.2 eV, against 2.1 for predicting none. HSE06's thermodynamic levels in two silicate glasses failed against redox potentials in melts: under 80% of pairs were in order, and changes were worse than predicting none. A melt compensates each charge and these cells don't, and the errors follow the defect's charge, by about 1 eV for each unit.", "definitions": "A level is the Fermi level at which two relaxed charges are equal in energy, whatever barrier lies between them. A vertical level keeps the atoms of its first charge, and has no attraction between electron and hole. Each method's edges are its own highest filled and lowest empty levels of the same cell with nothing added. They can be tail states, and they and the film's own traps can lie on the miscoordinated atoms that a fast quench leaves. U is the level at which a charge gains an electron less that at which it loses one. It is given only at sites where every carrier is on or beside the defect, so its mean needn't be the difference of the mean levels. A carrier counts as spread if under about half of it lies in a sphere of 15 atoms' volume. So small a cell can't hold a shallow, hydrogen-like state. A state with no unpaired electron is spin-restricted. Each method has its own state of each charge, which is the lowest that it found, except that one with a spread carrier has to be 0.7 eV lower to count, and one with a carrier trapped elsewhere 0.5 eV. Charges that weren't tried can be lower, as the film itself can trap further carriers. A bond is any contact within 0.45 Å of the covalent radii's sum that no third atom bridges at over 80°. Formation energies have the Fermi level at the method's own valence edge, and exchange atoms with Si and O₂ molecules. They leave out what the glass itself gained, where undoing the defect shows a gain. An atom's spin or share is that in its Voronoi cell.", "charges_tried": ["+2", "+1", "0", "−1", "−2"], "site": "2 of 6", "place_angstrom": [6.7, 1.2, 4.71], "bonds_of_the_O_that_was_there_in_r2scan": "Zr at 2.02, Zr at 2.07, Zr at 2.23 Å", "the_host_cells_atoms_by_number_of_bonds_in_r2scan": {"Al": {"4": 7, "5": 10, "6": 3}, "O": {"2": 1, "3": 44, "4": 24, "5": 1}, "Zr": {"5": 1, "6": 4, "7": 10, "8": 5}}, "structure_before_relaxing_made_from_the_r2scan_host": {"lattice_angstrom": [[10.906, -0.056, -0.169], [-0.057, 10.584, 0.031], [-0.17, 0.031, 10.558]], "positions_angstrom": {"Al1": [3.55, 3.93, 9.39], "Al2": [6.1, 5.06, 1.66], "Al3": [6.37, 8.73, 8.16], "Al4": [2.34, 6.41, 5.36], "Al5": [7.37, 2.56, -0.12], "Al6": [3.26, 8.27, 7.89], "Al7": [9.19, 10.02, 7.3], "Al8": [7.34, 7.09, 10.39], "Al9": [6.21, 3.18, 7.43], "Al10": [3.85, 9.82, 2.45], "Al11": [1.69, 1.82, 9.35], "Al12": [5.55, 7.2, 3.31], "Al13": [10.15, 10.46, 10.35], "Al14": [8.52, 5.2, 7.94], "Al15": [10.39, 1.71, 5.35], "Al16": [9.75, 10.48, 2.83], "Al17": [2.32, 9.44, 0.17], "Al18": [3.51, 9.02, 5.2], "Al19": [0.51, 7.87, 9.12], "Al20": [1.7, 11.08, 6.83], "O21": [8.63, 7.05, 11.61], "O22": [9.28, 9.27, 5.56], "O23": [7.06, 4.76, 7.01], "O24": [3.32, 0.02, 4.25], "O25": [10.43, 8.75, 7.73], "O26": [4.67, 5.93, 2.3], "O27": [8.99, 6.41, 6.73], "O28": [6.18, 1.02, -0.25], "O29": [7.41, 1.8, 1.68], "O30": [6.36, 7.21, 7.3], "O31": [5.49, 0.22, 2.3], "O32": [6.04, 6.27, 0.26], "O33": [1.94, 3.55, 8.69], "O34": [9.99, 4.17, 8.03], "O35": [9.24, 3.93, 2.27], "O36": [2.39, 9.46, 6.8], "O37": [4.09, 9.04, 0.71], "O38": [6.93, 7.88, 4.49], "O39": [4.21, 8.38, 3.57], "O40": [0.64, 4.02, 0.69], "O41": [9.15, 10.62, 1.08], "O42": [0.5, 9.16, -0.08], "O43": [4.7, 9.33, 8.39], "O44": [0.96, 0.86, 5.25], "O45": [6.14, 3.69, 0.49], "O46": [4.06, 6.75, 8.67], "O47": [0.84, 3.34, 3.15], "O48": [7.54, 2.78, 8.6], "O49": [1.65, 8.02, 4.74], "O50": [10.92, 3.38, 5.59], "O51": [9.26, 1.2, 6.61], "O52": [9.32, 6.59, 4.29], "O53": [0.67, 1.4, 7.9], "O54": [0.88, 6.72, 7.64], "O55": [3.35, 5.02, 0.09], "O56": [2.49, 0.24, 9.57], "O57": [-0.05, 6.53, 10.08], "O58": [3.41, 3.38, 2.35], "O59": [6.54, 8.3, 1.95], "O60": [11.32, 0.77, 2.28], "O61": [11.07, 1.51, 10.19], "O62": [7.11, 5.95, 2.95], "O63": [2.27, 8.2, 9.41], "O64": [4.89, 4.11, 8.3], "O65": [5.38, 5.88, 4.95], "O66": [2.07, 9.42, 2.02], "O67": [2.35, 6.92, 1.37], "O68": [2.64, 5.55, 3.83], "O69": [3.66, 2.33, 10.12], "O70": [8.97, 2.99, 10.47], "O71": [9.2, 0.17, 8.93], "O72": [9.46, 1.5, 3.8], "O73": [3.62, 7.45, 6.23], "O74": [7.02, 8.71, 9.83], "O75": [3.27, 2.56, 4.76], "O76": [5.43, 3.31, 5.74], "O77": [3.28, 1.29, 7.22], "O78": [8.42, 4.11, 4.71], "O79": [0.2, 5.95, 2.46], "O80": [8.19, 5.76, 9.53], "O81": [10.3, 8.76, 2.85], "O82": [5.84, 3.52, 2.98], "O83": [8.05, 9.89, 3.18], "O84": [5.15, 9.82, 5.7], "O85": [5.7, 1.45, 7.48], "O86": [7.44, 9.72, 7.21], "O87": [2.92, 5.02, 6.4], "O88": [0.59, 5.84, 5.43], "O89": [3.26, 0.96, 1.84], "Zr90": [4.24, 4.26, 4.19], "Zr91": [4.08, 6.97, 0.2], "Zr92": [8.42, 7.77, 2.87], "Zr93": [4.92, 5.83, 7.11], "Zr94": [7.63, 2.58, 3.56], "Zr95": [2.12, 1.52, 3.42], "Zr96": [1.18, 7.86, 2.78], "Zr97": [10.49, 2.47, 1.46], "Zr98": [7.51, 5.91, 5.24], "Zr99": [4.69, 1.32, 5.65], "Zr100": [6.97, 10.15, 1.22], "Zr101": [7.13, 9.82, 5.18], "Zr102": [10.48, 7.59, 5.98], "Zr103": [9.57, 2.16, 8.51], "Zr104": [4.47, 0.68, 8.89], "Zr105": [0.96, 4.65, 7.22], "Zr106": [4.93, 2.12, 1.46], "Zr107": [10.36, 4.63, 3.93], "Zr108": [2.13, 4.92, 1.82], "Zr109": [9.77, 5.38, 10.95], "Si110": [6.7, 1.2, 4.71]}}, "gap_in_hse06_ev": 5.45, "gap_in_r2scan_ev": 4.21, "levels": [{"charges": "+2/+1", "above_valence_edge_in_hse06_ev": 4.26, "below_conduction_edge_in_hse06_ev": 1.18, "above_valence_edge_in_r2scan_ev": 3.4, "notes_on_hse06": ["Here a carrier lies mainly on the film's atoms beyond the defect's first neighbours at charge +1, in a trap that the film has anyway or that the defect made."]}, {"charges": "+1/0", "above_valence_edge_in_hse06_ev": 4.32, "below_conduction_edge_in_hse06_ev": 1.13, "above_valence_edge_in_r2scan_ev": 3.5, "notes_on_hse06": ["Here a carrier lies mainly on the film's atoms beyond the defect's first neighbours at charge +1, in a trap that the film has anyway or that the defect made."]}, {"charges": "0/−1", "above_valence_edge_in_hse06_ev": 4.53, "below_conduction_edge_in_hse06_ev": 0.91, "above_valence_edge_in_r2scan_ev": 3.72, "notes_on_hse06": ["Here the spin changes on the atoms beside the Si, and hardly on the Si itself."]}, {"charges": "−1/−2", "above_valence_edge_in_hse06_ev": 4.14, "below_conduction_edge_in_hse06_ev": 1.3, "above_valence_edge_in_r2scan_ev": 3.34, "notes_on_hse06": ["Here the spin changes on the atoms beside the Si, and hardly on the Si itself."]}, {"charges": "0/−2", "above_valence_edge_in_hse06_ev": 4.34, "below_conduction_edge_in_hse06_ev": 1.11, "above_valence_edge_in_r2scan_ev": 3.53}], "vertical_levels": [{"from_charge": "0", "to_charge": "+1", "above_valence_edge_in_hse06_ev": 2.17, "below_conduction_edge_in_hse06_ev": 3.28}, {"from_charge": "0", "to_charge": "−1", "above_valence_edge_in_hse06_ev": 5.35, "below_conduction_edge_in_hse06_ev": 0.09}, {"from_charge": "−1", "to_charge": "0", "above_valence_edge_in_hse06_ev": 3.61, "below_conduction_edge_in_hse06_ev": 1.84}, {"from_charge": "−1", "to_charge": "−2", "above_valence_edge_in_hse06_ev": 5.51, "below_conduction_edge_in_hse06_ev": -0.06, "notes_on_hse06": ["Here it lies within the conduction band."]}, {"from_charge": "−2", "to_charge": "−1", "above_valence_edge_in_hse06_ev": 3.13, "below_conduction_edge_in_hse06_ev": 2.32}], "u_by_charge_in_hse06_ev": {"−1": -0.39}, "gained_by_the_glass_itself_in_r2scan_ev": 0.08, "states_in_hse06": [{"charge": "+2", "unpaired_electrons": 0, "carriers": "on or beside the defect", "lowest_of_the_charges_tried_at_fermi_levels": "below 4.26 eV", "formation_energy_in_r2scan_ev": 0.9, "correction_included_in_hse06_ev": 0.5, "bonds_of_the_added_Si": "O at 1.74, O at 1.78, Zr at 2.60, Zr at 2.79 Å", "new_bonds_between_anions": ["O51–Si110 at 1.74 Å", "O76–Si110 at 1.78 Å"], "unpaired_electrons_tried_in_either_method": [0, 2], "starts": {"HSE06": 1, "r²SCAN": 21}, "largest_force_ev_per_angstrom": 0.02, "relaxed_positions_of_atoms_that_moved_over_0.15_angstrom": {"Al1": [3.42, 3.74, 9.37], "Al2": [5.86, 5.02, 1.58], "Al3": [5.87, 8.52, 7.98], "Al4": [2.44, 6.29, 5.24], "Al5": [7.64, 2.53, -0.01], "Al6": [2.97, 8.35, 7.79], "Al7": [8.34, 9.37, 8.64], "Al8": [7.31, 7.05, 10.58], "Al9": [6.11, 3.16, 7.68], "Al10": [3.98, 9.9, 2.01], "Al11": [1.46, 1.56, 8.64], "Al12": [5.73, 7.74, 2.81], "Al13": [10.15, 10.46, 10.74], "Al15": [10.28, 1.94, 5.55], "Al16": [9.96, 10.67, 3.4], "Al17": [2.29, 9.5, -0.04], "Al18": [3.63, 8.8, 4.83], "Al19": [0.28, 7.84, 9.43], "Al20": [1.43, 10.56, 6.31], "O21": [8.34, 6.53, 12.01], "O22": [9.16, 9.08, 5.63], "O23": [6.93, 4.8, 7.21], "O24": [2.81, -0.22, 4.99], "O25": [9.75, 8.41, 8.26], "O26": [4.9, 6.45, 2.07], "O27": [8.9, 6.29, 6.66], "O28": [6.37, 1.07, -0.08], "O29": [8.36, 1.62, 1.46], "O30": [6.33, 7.36, 6.72], "O31": [5.68, 0.08, 2.07], "O32": [6.04, 6.0, 0.03], "O33": [1.89, 3.32, 8.58], "O34": [9.89, 4.07, 7.95], "O35": [9.62, 4.06, 2.29], "O36": [1.34, 8.96, 7.01], "O37": [4.2, 9.32, 0.27], "O38": [6.96, 7.72, 4.08], "O39": [4.4, 8.73, 3.25], "O40": [0.78, 4.22, 0.67], "O41": [9.13, 9.27, 0.97], "O42": [0.56, 9.43, -0.34], "O43": [4.33, 9.61, 7.95], "O44": [0.46, 0.62, 4.95], "O45": [6.62, 3.5, 1.02], "O46": [4.5, 7.29, 8.61], "O47": [1.34, 3.03, 2.82], "O48": [7.43, 2.73, 8.76], "O49": [2.2, 7.77, 4.19], "O50": [11.16, 3.51, 5.53], "O51": [8.68, 1.87, 6.45], "O53": [0.08, 1.36, 7.43], "O54": [0.45, 6.51, 8.19], "O55": [3.36, 5.08, -0.13], "O56": [2.45, 0.44, 9.61], "O57": [-0.07, 7.07, 10.99], "O58": [4.26, 3.93, 2.09], "O59": [6.83, 8.31, 1.55], "O60": [10.91, 0.57, 1.82], "O61": [10.97, 1.55, 9.9], "O62": [6.63, 4.85, 3.24], "O63": [2.23, 8.05, 9.43], "O64": [4.74, 4.14, 8.28], "O65": [5.32, 5.49, 5.26], "O66": [2.21, 9.45, 1.76], "O67": [2.56, 6.84, 1.41], "O68": [2.93, 5.09, 3.98], "O69": [3.95, 2.36, 10.29], "O70": [9.13, 3.32, 10.39], "O71": [8.81, 0.26, 9.51], "O72": [9.62, 1.84, 3.82], "O73": [3.53, 7.58, 6.21], "O74": [7.01, 8.44, 9.47], "O75": [3.5, 2.33, 4.78], "O76": [5.93, 2.69, 5.91], "O77": [2.59, 1.04, 7.17], "O78": [8.57, 4.24, 4.77], "O79": [0.57, 5.89, 2.76], "O80": [8.43, 5.96, 9.57], "O81": [10.55, 8.9, 3.19], "O82": [5.85, 2.39, 3.36], "O83": [8.2, 10.04, 3.3], "O84": [5.13, 9.77, 5.44], "O85": [5.2, 1.56, 7.89], "O86": [7.12, 9.76, 7.41], "O87": [2.85, 5.27, 6.74], "O88": [0.66, 6.12, 5.64], "O89": [3.4, 1.02, 2.24], "Zr90": [4.7, 3.95, 4.15], "Zr92": [8.73, 8.02, 2.79], "Zr94": [7.86, 3.03, 3.16], "Zr95": [2.12, 1.42, 3.66], "Zr96": [1.18, 7.87, 2.49], "Zr97": [10.67, 2.54, 1.28], "Zr99": [4.44, 0.94, 6.1], "Zr100": [7.4, 10.32, 1.2], "Zr101": [7.2, 9.54, 5.39], "Zr102": [10.34, 7.68, 6.39], "Zr104": [4.47, 0.52, 9.38], "Zr105": [0.92, 4.74, 7.35], "Zr106": [5.12, 2.02, 1.54], "Zr107": [10.4, 4.87, 4.1], "Zr108": [2.31, 4.89, 1.89], "Si110": [7.33, 1.74, 5.35]}}, {"charge": "+1", "unpaired_electrons": 1, "carriers": "some trapped elsewhere in the film", "lowest_of_the_charges_tried_at_fermi_levels": "above 4.26 eV and below 4.32 eV", "formation_energy_in_r2scan_ev": 4.31, "correction_included_in_hse06_ev": 0.25, "bonds_of_the_added_Si": "O at 1.75, O at 1.76, Zr at 2.60, Zr at 2.78 Å", "new_bonds_between_anions": ["O51–Si110 at 1.75 Å", "O76–Si110 at 1.76 Å"], "atoms_with_most_spin": [{"atom": "Zr104", "spin": 0.34, "from_the_added_atom_angstrom": 5.2, "bonds": "O at 2.00, O at 2.04, O at 2.11, O at 2.15, O at 2.18, O at 2.34 Å"}, {"atom": "Zr106", "spin": 0.3, "from_the_added_atom_angstrom": 4.5, "bonds": "O at 2.05, O at 2.07, O at 2.13, O at 2.16, O at 2.19, O at 2.21, O at 2.26 Å"}], "other_minima": [{"uncorrected_energy_over_this_in_hse06_ev": 0.58, "unpaired_electrons": 1, "carriers": "on or beside the defect"}, {"uncorrected_energy_over_this_in_hse06_ev": 1.19, "unpaired_electrons": 1, "carriers": "on or beside the defect"}], "unpaired_electrons_tried_in_either_method": [1, 3], "starts": {"HSE06": 4, "r²SCAN": 22}, "largest_force_ev_per_angstrom": 0.02, "relaxed_positions_of_atoms_that_moved_over_0.15_angstrom": {"Al1": [3.41, 3.81, 9.34], "Al2": [5.86, 5.03, 1.58], "Al3": [5.86, 8.54, 7.98], "Al4": [2.44, 6.3, 5.22], "Al5": [7.66, 2.55, -0.01], "Al6": [2.98, 8.37, 7.79], "Al7": [8.34, 9.37, 8.63], "Al8": [7.32, 7.05, 10.57], "Al9": [6.11, 3.17, 7.69], "Al10": [3.98, 9.93, 1.99], "Al11": [1.47, 1.57, 8.67], "Al12": [5.73, 7.78, 2.79], "Al13": [10.15, 10.47, 10.73], "Al15": [10.29, 1.94, 5.54], "Al16": [9.98, 10.67, 3.4], "Al17": [2.29, 9.48, -0.04], "Al18": [3.62, 8.83, 4.84], "Al19": [0.28, 7.83, 9.42], "Al20": [1.41, 10.59, 6.36], "O21": [8.35, 6.53, 11.99], "O22": [9.17, 9.08, 5.63], "O23": [6.93, 4.81, 7.19], "O24": [2.81, -0.21, 5.04], "O25": [9.75, 8.41, 8.25], "O26": [4.92, 6.46, 2.06], "O27": [8.9, 6.29, 6.64], "O28": [6.46, 1.1, -0.07], "O29": [8.41, 1.65, 1.47], "O30": [6.33, 7.38, 6.7], "O31": [5.7, 0.05, 2.08], "O32": [6.05, 6.01, 0.03], "O33": [1.87, 3.34, 8.57], "O34": [9.89, 4.08, 7.93], "O35": [9.62, 4.08, 2.28], "O36": [1.33, 8.96, 7.02], "O37": [4.19, 9.21, 0.29], "O38": [6.96, 7.73, 4.06], "O39": [4.38, 8.75, 3.24], "O40": [0.79, 4.22, 0.68], "O41": [9.13, 9.27, 0.95], "O42": [0.56, 9.42, -0.34], "O43": [4.33, 9.63, 7.94], "O44": [0.46, 0.62, 4.96], "O45": [6.62, 3.52, 1.01], "O46": [4.51, 7.3, 8.6], "O47": [1.33, 3.04, 2.84], "O48": [7.46, 2.77, 8.76], "O49": [2.2, 7.79, 4.19], "O50": [11.17, 3.5, 5.52], "O51": [8.69, 1.87, 6.45], "O53": [0.1, 1.35, 7.44], "O54": [0.44, 6.51, 8.17], "O55": [3.34, 5.12, -0.15], "O56": [2.44, 0.44, 9.66], "O57": [-0.05, 7.06, 10.97], "O58": [4.26, 3.96, 2.08], "O59": [6.85, 8.32, 1.54], "O60": [10.9, 0.56, 1.8], "O61": [10.98, 1.56, 9.9], "O62": [6.65, 4.85, 3.24], "O63": [2.22, 8.04, 9.41], "O64": [4.74, 4.18, 8.25], "O65": [5.33, 5.49, 5.24], "O66": [2.21, 9.47, 1.75], "O67": [2.58, 6.85, 1.43], "O68": [2.93, 5.09, 3.97], "O69": [3.94, 2.45, 10.25], "O70": [9.15, 3.33, 10.39], "O71": [8.84, 0.27, 9.47], "O72": [9.65, 1.85, 3.81], "O73": [3.53, 7.59, 6.2], "O74": [7.02, 8.43, 9.44], "O75": [3.51, 2.36, 4.87], "O76": [5.96, 2.66, 5.93], "O77": [2.59, 1.05, 7.21], "O78": [8.58, 4.24, 4.77], "O79": [0.57, 5.9, 2.76], "O80": [8.44, 5.96, 9.55], "O81": [10.55, 8.9, 3.19], "O82": [5.84, 2.38, 3.35], "O83": [8.22, 10.06, 3.3], "O84": [5.14, 9.77, 5.45], "O85": [5.21, 1.59, 7.94], "O86": [7.13, 9.78, 7.41], "O87": [2.84, 5.29, 6.74], "O88": [0.66, 6.13, 5.63], "O89": [3.4, 1.02, 2.35], "Zr90": [4.71, 3.93, 4.14], "Zr92": [8.73, 8.02, 2.77], "Zr94": [7.85, 3.02, 3.15], "Zr95": [2.14, 1.47, 3.75], "Zr96": [1.19, 7.89, 2.49], "Zr97": [10.66, 2.53, 1.31], "Zr99": [4.45, 0.93, 6.19], "Zr100": [7.4, 10.36, 1.24], "Zr101": [7.2, 9.54, 5.39], "Zr102": [10.35, 7.68, 6.38], "Zr104": [4.47, 0.55, 9.49], "Zr105": [0.91, 4.74, 7.34], "Zr106": [5.07, 2.02, 1.47], "Zr107": [10.4, 4.87, 4.08], "Zr108": [2.32, 4.9, 1.88], "Si110": [7.34, 1.73, 5.35]}}, {"charge": "0", "unpaired_electrons": 0, "carriers": "on or beside the defect", "lowest_of_the_charges_tried_at_fermi_levels": "above 4.32 eV and below 4.34 eV", "formation_energy_in_r2scan_ev": 7.8, "bonds_of_the_added_Si": "O at 1.84, Zr at 2.64, Zr at 2.72, Zr at 2.83, Zr at 2.88 Å", "new_bonds_between_anions": ["O76–Si110 at 1.84 Å"], "other_minima": [{"uncorrected_energy_over_this_in_hse06_ev": 0.2, "unpaired_electrons": 0}], "unpaired_electrons_tried_in_either_method": [0, 2], "starts": {"HSE06": 3, "r²SCAN": 31}, "largest_force_ev_per_angstrom": 0.025, "relaxed_positions_of_atoms_that_moved_over_0.15_angstrom": {"Al1": [3.64, 3.74, 9.55], "Al2": [6.13, 5.52, 1.53], "Al3": [6.05, 8.68, 7.93], "Al4": [2.38, 6.4, 5.21], "Al5": [7.55, 3.03, -0.09], "Al6": [2.89, 8.17, 7.84], "Al7": [8.6, 9.29, 7.94], "Al8": [7.5, 7.23, 10.37], "Al10": [4.02, 9.71, 2.23], "Al11": [1.57, 1.57, 8.93], "Al12": [5.39, 7.1, 3.6], "Al15": [10.0, 1.98, 5.22], "Al16": [9.81, 10.69, 2.98], "Al18": [3.41, 8.96, 5.01], "Al19": [0.43, 7.7, 9.39], "Al20": [1.31, 10.78, 6.54], "O21": [8.78, 6.89, 11.67], "O22": [9.0, 9.05, 6.09], "O24": [2.68, -0.01, 5.09], "O25": [10.04, 8.26, 8.21], "O26": [4.81, 6.54, 2.07], "O27": [9.05, 6.22, 6.73], "O28": [6.39, 0.16, -0.56], "O29": [7.06, 2.06, 1.34], "O30": [6.22, 7.28, 6.88], "O31": [5.63, 0.1, 2.25], "O32": [6.04, 6.48, -0.03], "O33": [2.09, 3.32, 8.71], "O35": [9.52, 4.14, 2.2], "O36": [1.38, 9.02, 6.98], "O37": [4.13, 9.12, 0.51], "O38": [6.84, 7.97, 4.33], "O39": [4.31, 8.54, 3.55], "O41": [9.27, 10.95, 1.18], "O42": [0.43, 9.15, 0.11], "O43": [4.4, 9.23, 8.25], "O44": [0.34, 0.78, 5.1], "O45": [7.35, 4.45, 0.87], "O46": [3.87, 6.74, 8.58], "O48": [7.41, 2.88, 8.72], "O49": [1.85, 7.97, 4.38], "O51": [8.84, 1.78, 6.5], "O52": [9.37, 6.79, 4.35], "O53": [0.35, 1.25, 7.68], "O54": [0.88, 6.52, 7.92], "O55": [3.53, 4.91, 0.22], "O56": [2.49, 0.47, 10.01], "O57": [0.13, 6.43, 10.47], "O58": [3.25, 3.2, 2.61], "O59": [7.26, 8.51, 1.22], "O61": [11.06, 1.47, 10.01], "O66": [2.22, 9.38, 1.99], "O68": [2.88, 5.45, 3.8], "O69": [4.36, 2.36, 10.44], "O70": [9.13, 3.02, 10.45], "O71": [9.1, 0.06, 8.99], "O72": [9.38, 1.88, 3.48], "O73": [3.45, 7.56, 6.19], "O74": [7.42, 8.37, 9.03], "O75": [3.0, 2.56, 5.22], "O76": [5.57, 2.99, 5.77], "O77": [2.78, 0.84, 7.55], "O78": [8.46, 4.34, 4.62], "O79": [0.45, 5.95, 2.7], "O80": [8.32, 5.8, 9.45], "O81": [10.27, 8.92, 2.81], "O82": [5.59, 4.03, 2.59], "O83": [8.14, 10.01, 3.4], "O84": [4.97, 9.82, 5.65], "O85": [5.24, 1.57, 7.79], "O86": [7.04, 9.98, 7.23], "O88": [0.68, 5.96, 5.58], "O89": [3.42, 0.79, 2.53], "Zr90": [4.18, 3.99, 4.35], "Zr94": [7.67, 3.6, 2.89], "Zr95": [1.98, 1.58, 3.69], "Zr96": [1.05, 7.93, 2.56], "Zr98": [7.55, 6.1, 5.32], "Zr99": [4.29, 1.13, 6.05], "Zr100": [7.21, 10.48, 1.17], "Zr102": [10.5, 7.64, 6.3], "Zr103": [9.46, 2.01, 8.34], "Zr104": [4.44, 0.45, 9.26], "Zr106": [4.9, 2.07, 1.95], "Zr107": [10.46, 4.78, 4.02], "Zr109": [9.68, 5.22, 10.9], "Si110": [6.27, 1.89, 4.48]}}, {"charge": "−1", "unpaired_electrons": 1, "carriers": "on or beside the defect", "formation_energy_in_r2scan_ev": 11.52, "correction_included_in_hse06_ev": -0.03, "bonds_of_the_added_Si": "O at 1.86, Zr at 2.61, Zr at 2.62, Zr at 2.83, Zr at 2.84 Å", "new_bonds_between_anions": ["O76–Si110 at 1.86 Å"], "atoms_with_most_spin": [{"atom": "Zr94", "spin": 0.39, "from_the_added_atom_angstrom": 2.6, "bonds": "O at 2.11, O at 2.12, O at 2.19, O at 2.26, O at 2.29, O at 2.33, Si at 2.61 Å"}, {"atom": "Zr106", "spin": 0.15, "from_the_added_atom_angstrom": 2.8, "bonds": "O at 2.06, O at 2.13, O at 2.13, O at 2.15, O at 2.19, O at 2.24, Si at 2.83 Å"}, {"atom": "Si110", "spin": 0.1}], "unpaired_electrons_tried_in_either_method": [1], "starts": {"HSE06": 3, "r²SCAN": 27}, "largest_force_ev_per_angstrom": 0.044, "relaxed_positions_of_atoms_that_moved_over_0.15_angstrom": {"Al1": [3.64, 3.71, 9.56], "Al2": [6.15, 5.5, 1.57], "Al3": [6.06, 8.69, 7.98], "Al4": [2.38, 6.4, 5.2], "Al5": [7.6, 3.09, -0.12], "Al6": [2.89, 8.17, 7.84], "Al7": [8.61, 9.29, 7.95], "Al8": [7.52, 7.21, 10.39], "Al9": [6.11, 3.16, 7.55], "Al10": [4.04, 9.7, 2.21], "Al11": [1.57, 1.56, 8.92], "Al12": [5.45, 7.1, 3.57], "Al15": [10.03, 1.97, 5.22], "Al16": [9.82, 10.69, 2.96], "Al18": [3.45, 8.95, 4.99], "Al19": [0.43, 7.69, 9.38], "Al20": [1.33, 10.77, 6.53], "O21": [8.8, 6.9, 11.7], "O22": [9.04, 9.09, 6.1], "O24": [2.69, -0.03, 5.1], "O25": [10.05, 8.27, 8.21], "O26": [4.77, 6.46, 2.08], "O27": [9.03, 6.25, 6.73], "O28": [6.37, 0.02, -0.67], "O29": [7.05, 2.01, 1.16], "O30": [6.2, 7.28, 6.95], "O31": [5.67, 0.05, 2.17], "O32": [6.06, 6.47, 0.01], "O33": [2.1, 3.31, 8.7], "O35": [9.57, 4.13, 2.21], "O36": [1.37, 9.02, 6.97], "O37": [4.13, 9.09, 0.5], "O38": [6.85, 8.02, 4.41], "O39": [4.36, 8.53, 3.53], "O40": [0.79, 3.97, 0.75], "O41": [9.28, 10.95, 1.17], "O42": [0.43, 9.14, 0.13], "O43": [4.38, 9.23, 8.23], "O44": [0.36, 0.79, 5.09], "O45": [7.4, 4.46, 0.92], "O46": [3.87, 6.74, 8.58], "O48": [7.43, 2.88, 8.7], "O49": [1.89, 7.97, 4.35], "O51": [8.86, 1.76, 6.49], "O52": [9.38, 6.83, 4.35], "O53": [0.35, 1.24, 7.67], "O54": [0.88, 6.52, 7.92], "O55": [3.52, 4.9, 0.21], "O56": [2.47, 0.45, 10.01], "O57": [0.14, 6.43, 10.46], "O58": [3.28, 3.2, 2.59], "O59": [7.27, 8.51, 1.22], "O60": [11.47, 0.79, 2.27], "O61": [11.06, 1.48, 10.0], "O62": [7.09, 6.18, 3.0], "O66": [2.24, 9.39, 1.99], "O68": [2.87, 5.42, 3.82], "O69": [4.35, 2.32, 10.42], "O70": [9.17, 3.06, 10.43], "O71": [9.1, 0.07, 9.01], "O72": [9.37, 1.86, 3.5], "O73": [3.46, 7.56, 6.18], "O74": [7.45, 8.35, 9.05], "O75": [3.01, 2.56, 5.2], "O76": [5.51, 3.02, 5.82], "O77": [2.78, 0.84, 7.55], "O78": [8.49, 4.4, 4.57], "O79": [0.46, 5.95, 2.68], "O81": [10.29, 8.94, 2.81], "O82": [5.64, 4.02, 2.6], "O83": [8.16, 10.02, 3.42], "O84": [4.99, 9.84, 5.63], "O85": [5.24, 1.57, 7.79], "O86": [7.05, 9.97, 7.25], "O88": [0.68, 5.98, 5.57], "O89": [3.47, 0.77, 2.57], "Zr90": [4.23, 3.99, 4.33], "Zr92": [8.44, 7.93, 2.85], "Zr94": [7.71, 3.37, 2.88], "Zr95": [2.01, 1.58, 3.68], "Zr96": [1.05, 7.93, 2.55], "Zr97": [10.64, 2.46, 1.43], "Zr98": [7.56, 6.07, 5.3], "Zr99": [4.29, 1.14, 6.04], "Zr100": [7.21, 10.47, 1.05], "Zr102": [10.5, 7.65, 6.29], "Zr103": [9.48, 2.02, 8.33], "Zr104": [4.41, 0.46, 9.25], "Zr106": [4.98, 2.06, 1.99], "Zr107": [10.46, 4.79, 4.0], "Zr109": [9.69, 5.24, 10.95], "Si110": [6.27, 1.93, 4.51]}}, {"charge": "−2", "unpaired_electrons": 0, "lowest_of_the_charges_tried_at_fermi_levels": "above 4.34 eV", "formation_energy_in_r2scan_ev": 14.86, "correction_included_in_hse06_ev": 0.12, "bonds_of_the_added_Si": "Zr at 2.54, Zr at 2.63, Zr at 2.75, Zr at 2.80, Zr at 2.82 Å", "unpaired_electrons_tried_in_either_method": [0], "starts": {"HSE06": 2, "r²SCAN": 14}, "largest_force_ev_per_angstrom": 0.033, "relaxed_positions_of_atoms_that_moved_over_0.15_angstrom": {"Al1": [3.66, 3.7, 9.62], "Al2": [6.12, 5.5, 1.55], "Al3": [6.04, 8.61, 7.92], "Al4": [2.36, 6.43, 5.19], "Al5": [7.59, 3.11, -0.12], "Al6": [2.89, 8.12, 7.82], "Al7": [8.58, 9.31, 7.92], "Al8": [7.51, 7.22, 10.38], "Al9": [6.09, 3.21, 7.61], "Al10": [4.02, 9.66, 2.17], "Al11": [1.59, 1.59, 8.93], "Al12": [5.44, 7.11, 3.56], "Al15": [10.04, 1.98, 5.21], "Al16": [9.8, 10.69, 2.92], "Al18": [3.47, 9.0, 4.99], "Al19": [0.4, 7.7, 9.36], "Al20": [1.34, 10.79, 6.54], "O21": [8.77, 6.89, 11.71], "O22": [9.06, 9.15, 6.07], "O24": [2.69, 0.0, 5.14], "O25": [10.02, 8.3, 8.2], "O26": [4.75, 6.47, 2.08], "O28": [6.38, 0.02, -0.75], "O29": [7.06, 2.03, 1.17], "O30": [6.17, 7.16, 6.95], "O31": [5.6, 0.01, 1.95], "O32": [6.05, 6.49, 0.01], "O33": [2.13, 3.33, 8.72], "O35": [9.53, 4.1, 2.22], "O36": [1.36, 9.03, 6.96], "O37": [4.09, 9.02, 0.46], "O38": [6.83, 8.04, 4.41], "O39": [4.35, 8.54, 3.52], "O40": [0.78, 3.99, 0.76], "O41": [9.29, 10.97, 1.14], "O42": [0.42, 9.16, 0.09], "O43": [4.38, 9.19, 8.21], "O44": [0.38, 0.82, 5.1], "O45": [7.4, 4.47, 0.92], "O46": [3.81, 6.67, 8.57], "O48": [7.43, 2.82, 8.72], "O49": [1.88, 7.99, 4.32], "O51": [8.88, 1.73, 6.48], "O52": [9.34, 6.85, 4.35], "O53": [0.37, 1.26, 7.68], "O54": [0.8, 6.54, 7.91], "O55": [3.52, 4.86, 0.29], "O56": [2.48, 0.44, 9.99], "O57": [0.09, 6.46, 10.46], "O58": [3.28, 3.13, 2.59], "O59": [7.29, 8.53, 1.17], "O61": [11.07, 1.5, 9.99], "O62": [7.07, 6.18, 2.99], "O63": [2.13, 8.21, 9.44], "O64": [5.02, 4.25, 8.66], "O66": [2.22, 9.39, 1.94], "O68": [2.87, 5.39, 3.86], "O69": [4.33, 2.26, 10.42], "O70": [9.16, 3.07, 10.44], "O71": [9.08, 0.08, 8.99], "O72": [9.37, 1.85, 3.49], "O73": [3.45, 7.59, 6.15], "O74": [7.44, 8.33, 9.02], "O75": [2.96, 2.58, 5.16], "O76": [4.94, 3.61, 6.28], "O77": [2.81, 0.88, 7.57], "O78": [8.48, 4.42, 4.55], "O79": [0.44, 5.96, 2.68], "O81": [10.28, 8.94, 2.78], "O82": [5.62, 3.99, 2.54], "O83": [8.15, 10.01, 3.36], "O84": [4.99, 9.92, 5.59], "O85": [5.28, 1.58, 7.76], "O86": [7.02, 9.9, 7.21], "O87": [2.83, 5.16, 6.47], "O88": [0.64, 6.03, 5.54], "O89": [3.51, 0.71, 2.69], "Zr90": [4.36, 3.97, 4.36], "Zr92": [8.41, 7.94, 2.84], "Zr93": [4.79, 5.66, 7.11], "Zr94": [7.66, 3.43, 2.91], "Zr95": [2.0, 1.58, 3.69], "Zr96": [1.04, 7.93, 2.52], "Zr97": [10.65, 2.47, 1.43], "Zr98": [7.52, 6.1, 5.32], "Zr99": [4.29, 1.25, 6.0], "Zr100": [7.22, 10.48, 0.97], "Zr101": [7.04, 9.98, 5.21], "Zr102": [10.49, 7.7, 6.28], "Zr103": [9.47, 2.04, 8.32], "Zr104": [4.42, 0.44, 9.18], "Zr106": [4.93, 2.0, 1.96], "Zr107": [10.44, 4.81, 4.01], "Zr109": [9.68, 5.24, 10.96], "Si110": [6.28, 1.91, 4.41]}}]}